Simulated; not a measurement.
{"formula": "AgBiSbS4", "space_group": "Imma", "property": "lattice thermal conductivity", "of": {"temperature_K": 300}, "method": {"name": "harmonic phonons by finite displacements in r²SCAN+rVV10", "program": "Our DFT code for the forces and phonopy 4.13 for the interpolation, with our own scripts for the force constants and sums", "known_error": "In our tests of r²SCAN, 11 of 136 crystals with a measured structure had an imaginary mode, and in 7 crystals whose lowest mode was at 20i to 73i cm⁻¹, VASP's lay within 9 cm⁻¹ of it."}, "notes": ["The electrons are smeared by 0.15 eV, which weakens any anomaly that comes from the Fermi surface.", "In a metal an imaginary mode can depend on the functional: in our test on a compound without moments, one of about 70i cm⁻¹ in r²SCAN was a real 75 in PBEsol.", "The k-points can move a metal's low modes far: in our tests a denser mesh raised one by half in one metal, and made a large imaginary one real in another.", "Wavevectors q are in the reciprocal axes of the conventional cell.", "The vibrations are calculated without spin–orbit coupling, which can shift them with such heavy atoms."], "caution": "Some of these results are doubtful; see the notes after them.", "values": {"conductivity_W_per_m_K": null}, "structure": {"cell": {"a": 7.714, "b": 7.975, "c": 11.218}, "sites": [["Ag", "4e", 0, 0.25, 0.6299], ["Bi", "4a", 0, 0, 0], ["Sb", "4c", 0.25, 0.25, 0.25], ["S", "8h", 0, 0.0162, 0.2523], ["S", "8i", 0.2471, 0.25, 0.4839]], "relaxed_in": "r²SCAN+rVV10", "starting_structure": "a calculated one from the Alexandria database"}, "ground_state": {"method": "r²SCAN+rVV10", "program": "our DFT code", "energy_above_hull_meV_per_atom": 70, "magnetic_order": "none"}, "notes_on_the_results": {"notes": ["No conductivity was calculated, since the Boltzmann equation needs every phonon to be real.", "The imaginary modes weren't calculated again with more k-points, although too few can make one where the bands are steep.", "There are imaginary modes at 4 of the 5 wavevectors that were calculated. The lowest calculated mode is 140i cm⁻¹ at the zone-boundary point q = (0, 0, 1). It has 99% of its kinetic energy on S. S moves furthest. So the crystal, as calculated, would distort at 0 K, unless zero-point motion prevents it. Heat can make such a structure stable, which harmonic phonons can't show."]}, "run_times": {"this_property": ["Our DFT code, r²SCAN+rVV10 single point (14 atoms, 128 k-points): 29 s on 4 vCPUs (AMD EPYC).", "Our DFT code, r²SCAN+rVV10 single point, 64 runs: from 15 s (14 atoms, 128 k-points) to 56 s (28 atoms, 64 k-points) on 16 vCPUs (AMD EPYC), summing to 38 min.", "phonopy, phonon spectrum and thermal properties from given force constants (14 atoms): 2 s on 4 vCPUs (Intel Xeon).", "phonopy, phonon density of states from given force constants (14 atoms): 2 s on 4 vCPUs (Intel Xeon).", "Together these used 10 vCPU-hours."]}}